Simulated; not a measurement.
{"formula": "Rb2Ce2MgS6", "space_group": "C2/m", "property": "refractive index and optical absorption", "method": {"name": "r²SCAN+rVV10 by independent particles, moved to HSE06's gap, without excitons, local fields, phonons or spin–orbit coupling", "program": "dft", "known_error": "In our tests on 54 crystals with direct gaps over 1.2 eV, it missed the refractive index measured below the gap by 3% on average, while Abbe numbers were about a quarter too high, and absorption near the edge was often only half the measured."}, "notes": ["r²SCAN+rVV10 misplaces the f levels of Ce, so the transitions from or to them are unreliable.", "The onsets share the error of HSE06's gap. In our three tests on gaps that end in an empty f level, HSE06 without spin–orbit coupling lay 0 to 1.1 eV above the measured optical gap.", "Coordinates of k are in the reciprocal axes of the conventional cell.", "The remaining notes are on the crystal's structure and ground state.", "r²SCAN leaves the 4f electron of trivalent Ce at the Fermi level, which can make an insulator a metal. A partly filled 4f shell has several states in r²SCAN, and a calculation can end in one that is up to 0.1 eV per atom above the lowest.", "The gap in r²SCAN+rVV10 is typically 20 to 30% too narrow, by our tests."], "caution": "Some of these results are doubtful; see the notes after them.", "values": {"refractive_index_at_long_wavelengths": 2.24, "electronic_permittivity": 5.02, "refractive_index_at_589_nm": 2.47, "refractive_index_at_589_nm_by_polarisation": {"perpendicular to the ab plane": 2.2, "along b": 2.58, "along a": 2.59}, "birefringence_at_long_wavelengths": 0.244, "birefringence_at_589_nm": 0.39, "abbe_number": null, "onset_of_direct_absorption_at_1_per_μm_eV": 2.65, "onset_above_band_gap_eV": 0.12, "onset_of_direct_absorption_at_10_per_μm_eV": 2.74, "direct_absorption_at_589_nm_per_μm": 0, "efficiency_of_an_ideal_solar_cell_0.5_μm_thick_by_direct_absorption_percent": 9.6}, "structure": {"cell": {"a": 6.907, "b": 11.95, "c": 8.047, "beta": 106.32}, "sites": [["Rb", "4g", 0, 0.1646, 0], ["Ce", "4h", 0, 0.3339, 0.5], ["Mg", "2c", 0, 0, 0.5], ["S", "4i", 0.2634, 0, 0.3162], ["S", "8j", 0.226, 0.1659, 0.6867]], "relaxed_in": "r²SCAN+rVV10", "starting_structure": "a calculated one from the Alexandria database"}, "ground_state": {"method": "r²SCAN+rVV10", "program": "dft", "energy_above_hull_meV_per_atom": 61, "magnetic_order": "none"}, "notes_on_the_results": {"notes": ["Every transition is moved up by 0.99 eV, which makes the least direct gap 2.56 eV, as in HSE06. The band gap in HSE06 is 2.53 eV, and without phonons nothing is absorbed between the two.", "The transition across r²SCAN+rVV10's least direct gap, at a point near k = (0.33, 0.32, 0.01), is forbidden or nearly so: its Kane energy 2|p|²/m is under 0.01 eV. No transition at that point up to 3.0 eV higher has a mean Kane energy of 1 eV.", "Some polarisation reaches 1 per μm at 2.64 eV, and at 2.72 eV all of them do, a spread of 0.08 eV. The first polarisation lies along a and the last nearly perpendicular to the ab plane, 85° apart.", "Up to 10 eV, the mean ε₂, smoothed by 0.1 eV, has peaks of 4.6 at 3.3 eV, 4.2 at 4.9 eV, 3.5 at 6.9 eV and 5.8 at 8.3 eV.", "The mean index rises by 0.3421 from 656 to 486 nm, for an Abbe number of 4.3, which doesn't count, since the crystal absorbs at or near those wavelengths.", "Sunlight (AM1.5G) offers 5.8 mA/cm² above the band gap of 2.53 eV, of which a film 500 nm thick on a mirror, with no reflection at its front, absorbs 4.7. With only the radiative loss of a perfect absorber with that gap, a film's efficiency would be 9.6%.", "Spin–orbit coupling, which is left out, narrows the band gap by 0.07 eV, and may move the onsets by as much.", "The remaining notes are on the crystal's structure and ground state.", "Its Ce comes out tetravalent, with no moment, which is doubtful in a compound without N, O, F or Cl: in our tests Ce was trivalent in all 30 such compounds that had a gap and a measured structure, though most of their formulas ask for that. So the real crystal, if it exists, may have moments on Ce, and then a narrower gap or none, whatever the method's usual error."]}, "run_times": {"this_property": ["HSE06 single point with band energies (11 atoms, 30 k-points, bands at 8 k-points): 2.6 min on 16 vCPUs (Intel Xeon).", "r²SCAN+rVV10 single point with independent-particle optics (11 atoms, 63 k-points, 125 bands, k·p interpolation between the k-points): 74 s on 4 vCPUs (Intel Xeon).", "r²SCAN+rVV10 single point with independent-particle optics (11 atoms, 63 k-points, 1 k-point for the optics, 45 empty bands): 54 s on 4 vCPUs (Intel Xeon).", "Together these used 51 vCPU-minutes."]}}